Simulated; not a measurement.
{"formula": "YScPTe", "space_group": "R3m", "property": "plasma frequency and Fermi velocity", "method": {"name": "r²SCAN", "program": "The DFT code and BoltzTraP2 26.3.1", "known_error": "In our tests on 28 metals, its plasma frequencies missed the measured ones by 13% in the median and were mostly too high, most of all in the magnets Fe and FeSn, at 1.7 and 2.6 times the measured."}, "notes": ["BoltzTraP2 interpolated the bands from 266 irreducible k-points. The sums over the Fermi surface are at 300 K, without spin–orbit coupling. The plasma frequency is Drude's, unscreened. All electrons are taken to have one mean free path λ, which isn't calculated. Correlations that make electrons heavier are left out."], "values": {"plasma_frequency_eV": 2.99, "rms_fermi_velocity_1e5_m_per_s": 3.97, "resistivity_times_mean_free_path_1e-16_ohm_m2": 22.6, "lowest_plasma_frequency_eV": 1.41, "highest_plasma_frequency_eV": 3.52, "resistivity_times_mean_free_path_along_best_axis_1e-16_ohm_m2": 16.8, "resistivity_times_mean_free_path_along_worst_axis_1e-16_ohm_m2": 76.1}, "structure": {"cell": {"a": 3.975, "c": 20.98}, "sites": [["Y", "3a", 0, 0, 0], ["Sc", "3a", 0, 0, 0.1946], ["P", "3a", 0, 0, 0.59], ["Te", "3a", 0, 0, 0.7689]], "relaxed_in": "r²SCAN", "starting_structure": "a calculated one from the Alexandria database"}, "ground_state": {"method": "r²SCAN", "program": "dft", "energy_above_hull_meV_per_atom": 65, "magnetic_order": "none"}, "notes_on_the_results": {"notes": ["The plasma frequency is 3.52 eV in the ab plane and 1.41 along c, with a root mean square of 2.99. On their own k-mesh, these sums have 0.52 states per eV and atom at the Fermi level.", "The resistivity times λ is 16.8 × 10⁻¹⁶ Ω m² in the ab plane and 76.1 along c, with a harmonic mean of 22.6."]}, "run_times": {"this_property": ["r²SCAN single point with band energies, 3 runs (4 atoms, 500 k-points): from 15 s (bands at 98 k-points) to 19 s (bands at 320 k-points) on 4 vCPUs (AMD EPYC), summing to 52 s.", "BoltzTraP2, band interpolation and Boltzmann transport, 2 runs (4 atoms, 1 band): 2 s (98 irreducible k-points) and 2 s (266 irreducible k-points) on 4 vCPUs (Intel Xeon).", "Together these used 3.7 vCPU-minutes."]}}